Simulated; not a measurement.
{"formula": "Ba2FeTeO6", "space_group": "I4/mmm", "property": "electric field gradients and quadrupole couplings", "method": {"name": "r²SCAN+U (U = 2.5 eV on Fe)", "program": "dft", "known_error": "In our tests on 74 crystals, none a known magnet or with a U, 83 quadrupole couplings lay typically 10% from the measured ones, but small ones can be far off, and in four salts with nearly degenerate d orbitals Fe's Mössbauer splittings were mostly 1.6 to 3 times too large."}, "notes": ["The gradients are for atoms at rest. Vzz is the tensor's principal value of largest size. A coupling is the size of eQVzz/h, for the isotope's tabulated quadrupole moment Q (Stone, IAEA, INDC(NDS)-0833, 2021). A site's number counts its element's sites in the structure's order.", "Spin–orbit coupling is left out, which can move the gradients at and beside Te. In our tests it moved some heavy elements' by next to nothing, and Bi's in Bi₂Se₃ by over half.", "The gradients are those of the magnetic state, whose order, uneven filling of the orbitals or slight distortion can give a site a gradient or an asymmetry that the structure's symmetry forbids. Where it makes a site's atoms differ, the largest is given. An NQR line leaves out the hyperfine field of that order, which would split it.", "The remaining notes are on the crystal's structure and ground state.", "In our tests on oxides, the gap in r²SCAN with a U missed measured ones by 0.5 eV on average, and was about as often too wide as too narrow.", "r²SCAN+U can choose the wrong magnetic order, or give one to a crystal that really has none.", "With a U, an order of the d orbitals can distort a crystal far more than it really does."], "caution": "The crystal's structure or ground state is in some doubt; see the notes after the results.", "structure": {"cell": {"a": 5.874, "c": 7.984}, "sites": [["Ba", "4d", 0, 0.5, 0.25], ["Fe", "2a", 0, 0, 0], ["Te", "2b", 0, 0, 0.5], ["O", "4e", 0, 0, 0.2553], ["O", "8h", 0.2675, 0.2675, 0]], "relaxed_in": "r²SCAN+U (U = 2.5 eV on Fe)", "starting_structure": "a calculated one from the Open Quantum Materials Database"}, "values": {"sites": {"Ba": {"Vzz_1e21_V_per_m2": -0.128, "asymmetry": 0.0, "isotope": "137Ba", "quadrupole_coupling_size_MHz": 0.728, "highest_NQR_line_MHz": 0.364}, "Fe": {"Vzz_1e21_V_per_m2": 15.2, "asymmetry": 0.0}, "Te": {"Vzz_1e21_V_per_m2": 6.11, "asymmetry": 0.0}, "O1": {"Vzz_1e21_V_per_m2": 11.8, "asymmetry": 0.0, "Vzz_axis": "along c (along its bonds to Fe and Te)", "isotope": "17O", "quadrupole_coupling_size_MHz": 7.29, "highest_NQR_line_MHz": 2.19}, "O2": {"Vzz_1e21_V_per_m2": 12.4, "asymmetry": 0.03, "Vzz_axis": "at right angles to c (towards a neighbouring Te)", "isotope": "17O", "quadrupole_coupling_size_MHz": 7.67, "highest_NQR_line_MHz": 2.3}}}, "ground_state": {"method": "r²SCAN+U", "program": "dft", "energy_above_hull_meV_per_atom": 16, "magnetic_order": "antiferromagnetic"}, "notes_on_the_results": {"notes": ["By Löwdin's projections, O1's p orbital along the axis of Vzz holds 1.52 electrons, and the two across it 1.79 each on average; O2's p orbital along the axis of Vzz holds 1.50 electrons, and the two across it 1.79 each on average. These counts move charge from anions to cations, so they compare only between sites with like neighbours, and to about 0.03 electron. In our tests such counts followed large changes of a gradient, but not always those of about 10%.", "The remaining notes are on the crystal's structure and ground state.", "The crystal's relaxation began in space group Fm-3m with 10 atoms in the primitive cell, and didn't keep that symmetry.", "The electrons with a U may settle in several states, and this is the lowest that a search found in this cell."]}, "run_times": {"this_property": ["r²SCAN+U single point with electric field gradients (20 atoms, 150 k-points, spin-polarised): 17 s on 16 vCPUs (AMD EPYC).", "r²SCAN+U single point (20 atoms, 150 k-points, spin-polarised): 25 s on 16 vCPUs (AMD EPYC).", "Together these used 11 vCPU-minutes."]}}